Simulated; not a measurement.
{"formula": "Ti2Ir2Sn", "space_group": "P4/mbm", "property": "Bader charges", "method": {"name": "r²SCAN, with Bader's analysis of the density", "program": "our DFT code", "known_error": "In our tests on over 100 crystals, our DFT code's and VASP's mean charges of an element differed by 0.01 e in the median, and by about 0.3 e at most, in perchlorates, where our DFT code's match a calculation with all the electrons."}, "notes": ["A Bader charge is not an oxidation state: in a salt it's usually smaller, and in an alloy it also counts how the atoms share the space.", "Our own script averages the atoms' charges, and gives any maximum of the density on a bond between two like atoms of a non-metal or metalloid to those atoms.", "Electrons between the atoms, as in an electride, count as an atom's unless the density has a maximum there.", "The values leave out spin–orbit coupling."], "structure": {"cell": {"a": 7.463, "c": 2.976}, "sites": [["Ti", "4g", 0.1596, 0.6596, 0], ["Ir", "4h", 0.3673, 0.8673, 0.5], ["Sn", "2b", 0, 0, 0.5]], "relaxed_in": "r²SCAN", "starting_structure": "a calculated one from the Open Quantum Materials Database"}, "values": {"mean_charges_e": {"Ti": 1.54, "Ir": -1.58, "Sn": 0.08}, "mean_basin_volumes_Å3": {"Ti": 9.4, "Ir": 21.8, "Sn": 20.6}}, "ground_state": {"method": "r²SCAN", "program": "our DFT code", "energy_above_hull_meV_per_atom": 62, "magnetic_order": "none"}, "run_times": {"this_property": ["Our DFT code, r²SCAN single point with Bader charges (10 atoms, 550 k-points): 32 s on 4 vCPUs (AMD EPYC)."]}}